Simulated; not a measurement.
{"series": "Ga on the Al site of amorphous Al₂O₃ in a stack of Al₂O₃ on Al₀.₂₅Ga₀.₇₅N(0001), by its depth at interface 2, the N face, (000-1), of Al₀.₂₅Ga₀.₇₅N under Al₂O₃", "what_changes": "its depth, and with it the local bonds and strain, and the potential of any built-in field, which in a glass is an accident of this small cell", "about": "These values are gathered from the members' own records, and the series may have further members that aren't given here. A pair of members is compared in the methods that have both. The methods disagree on it if two put it in opposite orders, each by more than any stated margin, and it's otherwise too close to tell if one is within that margin. Signs are counted likewise. A percentage is null where the mean size is within the margin. Agreement between methods doesn't show that they're right.", "quantities": [{"quantity": "the formation energy of charge 0, in eV, with atoms exchanged with their elements", "methods_and_checks": ["Plane-wave PAW DFT, with waves that fade out about a cutoff of 510 eV and end at 561, the one k-point (¼, ¼, ¼) and 0.01 eV of Gaussian smearing. The meta-GGA r²SCAN and the screened hybrid HSE06 each relaxed all the atoms, at a fixed lattice. Each cell is a periodic stack of 200 to 350 atoms or so, and a charge's images are corrected for in a model of layered dielectrics. Each charge has the lowest form that a search found near that site with the charge kept at the defect. Where a level lies outside the stack's gap, one of its charges is only metastable, and may lie several eV over a form that gives its carrier to the bands. A layer's band edges are calculated apart, in the same functional on a k-mesh, and lined up by the potential at its inner atoms. They are the bulk material's, and lack a thin layer's confinement, though a monolayer's are those of the lone sheet. A crystal's have r²SCAN's shift from spin–orbit coupling, which nothing else has, and a glass's lie in the tails of its bands. Against 10 measured levels of dangling bonds at Si and SiC under SiO₂, HSE06 was 0.58 eV off on average (28% of the gap). That failed our check, as it did no better between like cases than predicting no change. On Si its +1/0 levels were on average 0.31 eV too low (28%), and its 0/−1 levels 0.13 eV too high (12%). On SiC those of a C adatom over a second-layer C, which may not be the measured centre, were 2.01 eV too high (62%). On the hollow site, which was tried afterwards, its +1/0 level was 0.43 eV too low (13%), and its 0/−1 level 0.92 eV too high (28%). Against 46 measured levels of main-group defects in bulk crystals, placed in the middle of such stacks' channels, HSE06 gave a value for 43, and was 0.13 eV off on average (7% of the gap). That missed our marks, but beat predicting no change between like cases. Against 24 measured levels of transition metals placed likewise, HSE06 was 0.18 eV off on average (13% of the gap). That passed our check. Against 9 measured levels in insulators, which are less surely assigned, HSE06 gave a value for 7, and was 0.54 eV off on average (8% of the insulator's calculated gap), mostly too low. That missed our marks, but beat predicting no change between like cases. Against 36 measured valence offsets at insulators, HSE06 was 0.73 eV off on average (36% of their size), mostly too low. That missed our marks, but beat predicting no change between like cases. HSE06's isotropic hyperfine couplings were a median of 22% from 9 measured ones. That missed our marks, but beat predicting no change between like cases. On Al₂O₃ on Al₀.₂₅Ga₀.₇₅N(0001): The disorder of so small a cell leaves a built-in field of about 0.6 V/nm in the film, in HSE06, which shifts its levels with depth. The Al₂O₃ has partly ordered, following the crystal, with its O in five planes, so it is no true glass, though its band edges are taken as the glass's."], "members": [{"member": "4.8 Å into the amorphous Al₂O₃ from interface 2, the N face, (000-1), of Al₀.₂₅Ga₀.₇₅N under Al₂O₃ (at Al182, which was bonded to five O)", "HSE06": 3.16, "HISS": 3.31, "r²SCAN": 3.21}, {"member": "3.1 Å into the amorphous Al₂O₃ from interface 2, the N face, (000-1), of Al₀.₂₅Ga₀.₇₅N under Al₂O₃ (at Al236, which was bonded to four O)", "HSE06": 3.15, "HISS": 3.29, "r²SCAN": 3.23}, {"member": "1.2 Å into the amorphous Al₂O₃ from interface 2, the N face, (000-1), of Al₀.₂₅Ga₀.₇₅N under Al₂O₃ (at Al251, which was bonded to four O and one N)", "HSE06": 2.64, "HISS": 2.78, "r²SCAN": 2.7}, {"member": "0.9 Å into the amorphous Al₂O₃ from interface 2, the N face, (000-1), of Al₀.₂₅Ga₀.₇₅N under Al₂O₃ (at Al179, which was bonded to three O and one N)", "HSE06": 2.54, "HISS": 2.68, "r²SCAN": 2.63}], "agreement": {"margin": 0.05, "all methods": {"on_each_member's_sign": {"agree": 4, "disagree": 0}, "on_each_pair's_order": {"agree": 5, "disagree": 0, "too_close_to_tell": 1}}, "HISS against HSE06": {"on_each_member's_sign": {"agree": 4, "disagree": 0}, "on_each_pair's_order": {"agree": 5, "disagree": 0, "too_close_to_tell": 1}, "mean_difference": 0.142, "mean_absolute_difference_as_percent_of_the_mean_size": 5.0, "mean_absolute_difference_in_changes_between_members_as_percent_of_their_mean_size": 1.3}, "r²SCAN against HSE06": {"on_each_member's_sign": {"agree": 4, "disagree": 0}, "on_each_pair's_order": {"agree": 5, "disagree": 0, "too_close_to_tell": 1}, "mean_difference": 0.07, "mean_absolute_difference_as_percent_of_the_mean_size": 2.4, "mean_absolute_difference_in_changes_between_members_as_percent_of_their_mean_size": 5.9}}}, {"quantity": "the level +1/0, in eV over the valence edge of Al₀.₂₅Ga₀.₇₅N", "methods_and_checks": ["Plane-wave PAW DFT, with waves that fade out about a cutoff of 510 eV and end at 561, the one k-point (¼, ¼, ¼) and 0.01 eV of Gaussian smearing. The meta-GGA r²SCAN and the screened hybrid HSE06 each relaxed all the atoms, at a fixed lattice. Each cell is a periodic stack of 200 to 350 atoms or so, and a charge's images are corrected for in a model of layered dielectrics. Each charge has the lowest form that a search found near that site with the charge kept at the defect. Where a level lies outside the stack's gap, one of its charges is only metastable, and may lie several eV over a form that gives its carrier to the bands. A layer's band edges are calculated apart, in the same functional on a k-mesh, and lined up by the potential at its inner atoms. They are the bulk material's, and lack a thin layer's confinement, though a monolayer's are those of the lone sheet. A crystal's have r²SCAN's shift from spin–orbit coupling, which nothing else has, and a glass's lie in the tails of its bands. Against 10 measured levels of dangling bonds at Si and SiC under SiO₂, HSE06 was 0.58 eV off on average (28% of the gap). That failed our check, as it did no better between like cases than predicting no change. On Si its +1/0 levels were on average 0.31 eV too low (28%), and its 0/−1 levels 0.13 eV too high (12%). On SiC those of a C adatom over a second-layer C, which may not be the measured centre, were 2.01 eV too high (62%). On the hollow site, which was tried afterwards, its +1/0 level was 0.43 eV too low (13%), and its 0/−1 level 0.92 eV too high (28%). Against 46 measured levels of main-group defects in bulk crystals, placed in the middle of such stacks' channels, HSE06 gave a value for 43, and was 0.13 eV off on average (7% of the gap). That missed our marks, but beat predicting no change between like cases. Against 24 measured levels of transition metals placed likewise, HSE06 was 0.18 eV off on average (13% of the gap). That passed our check. Against 9 measured levels in insulators, which are less surely assigned, HSE06 gave a value for 7, and was 0.54 eV off on average (8% of the insulator's calculated gap), mostly too low. That missed our marks, but beat predicting no change between like cases. Against 36 measured valence offsets at insulators, HSE06 was 0.73 eV off on average (36% of their size), mostly too low. That missed our marks, but beat predicting no change between like cases. HSE06's isotropic hyperfine couplings were a median of 22% from 9 measured ones. That missed our marks, but beat predicting no change between like cases. On Al₂O₃ on Al₀.₂₅Ga₀.₇₅N(0001): The disorder of so small a cell leaves a built-in field of about 0.6 V/nm in the film, in HSE06, which shifts its levels with depth. The Al₂O₃ has partly ordered, following the crystal, with its O in five planes, so it is no true glass, though its band edges are taken as the glass's."], "members": [{"member": "1.2 Å into the amorphous Al₂O₃ from interface 2, the N face, (000-1), of Al₀.₂₅Ga₀.₇₅N under Al₂O₃ (at Al251, which was bonded to four O and one N)", "HSE06": 0.28, "HISS": 0.81, "TASK": -0.3, "r²SCAN": -0.24}, {"member": "0.9 Å into the amorphous Al₂O₃ from interface 2, the N face, (000-1), of Al₀.₂₅Ga₀.₇₅N under Al₂O₃ (at Al179, which was bonded to three O and one N)", "HSE06": -0.41, "HISS": -0.08, "TASK": -0.93, "r²SCAN": -0.88}], "agreement": {"margin": 0.05, "HISS against HSE06": {"on_each_member's_sign": {"agree": 2, "disagree": 0}, "on_each_pair's_order": {"agree": 1, "disagree": 0}, "mean_difference": 0.43, "mean_absolute_difference_as_percent_of_the_mean_size": 124.6, "mean_absolute_difference_in_changes_between_members_as_percent_of_their_mean_size": 29.0}, "TASK against HSE06": {"on_each_member's_sign": {"agree": 1, "disagree": 1}, "on_each_pair's_order": {"agree": 1, "disagree": 0}, "mean_difference": -0.55, "mean_absolute_difference_as_percent_of_the_mean_size": 159.4, "mean_absolute_difference_in_changes_between_members_as_percent_of_their_mean_size": 8.7}, "r²SCAN against HSE06": {"on_each_member's_sign": {"agree": 1, "disagree": 1}, "on_each_pair's_order": {"agree": 1, "disagree": 0}, "mean_difference": -0.495, "mean_absolute_difference_as_percent_of_the_mean_size": 143.5, "mean_absolute_difference_in_changes_between_members_as_percent_of_their_mean_size": 7.2}}}, {"quantity": "the formation energy of charge +1, in eV, with atoms exchanged with their elements and the Fermi level at the valence edge of Al₀.₂₅Ga₀.₇₅N", "methods_and_checks": ["Plane-wave PAW DFT, with waves that fade out about a cutoff of 510 eV and end at 561, the one k-point (¼, ¼, ¼) and 0.01 eV of Gaussian smearing. The meta-GGA r²SCAN and the screened hybrid HSE06 each relaxed all the atoms, at a fixed lattice. Each cell is a periodic stack of 200 to 350 atoms or so, and a charge's images are corrected for in a model of layered dielectrics. Each charge has the lowest form that a search found near that site with the charge kept at the defect. Where a level lies outside the stack's gap, one of its charges is only metastable, and may lie several eV over a form that gives its carrier to the bands. A layer's band edges are calculated apart, in the same functional on a k-mesh, and lined up by the potential at its inner atoms. They are the bulk material's, and lack a thin layer's confinement, though a monolayer's are those of the lone sheet. A crystal's have r²SCAN's shift from spin–orbit coupling, which nothing else has, and a glass's lie in the tails of its bands. Against 10 measured levels of dangling bonds at Si and SiC under SiO₂, HSE06 was 0.58 eV off on average (28% of the gap). That failed our check, as it did no better between like cases than predicting no change. On Si its +1/0 levels were on average 0.31 eV too low (28%), and its 0/−1 levels 0.13 eV too high (12%). On SiC those of a C adatom over a second-layer C, which may not be the measured centre, were 2.01 eV too high (62%). On the hollow site, which was tried afterwards, its +1/0 level was 0.43 eV too low (13%), and its 0/−1 level 0.92 eV too high (28%). Against 46 measured levels of main-group defects in bulk crystals, placed in the middle of such stacks' channels, HSE06 gave a value for 43, and was 0.13 eV off on average (7% of the gap). That missed our marks, but beat predicting no change between like cases. Against 24 measured levels of transition metals placed likewise, HSE06 was 0.18 eV off on average (13% of the gap). That passed our check. Against 9 measured levels in insulators, which are less surely assigned, HSE06 gave a value for 7, and was 0.54 eV off on average (8% of the insulator's calculated gap), mostly too low. That missed our marks, but beat predicting no change between like cases. Against 36 measured valence offsets at insulators, HSE06 was 0.73 eV off on average (36% of their size), mostly too low. That missed our marks, but beat predicting no change between like cases. HSE06's isotropic hyperfine couplings were a median of 22% from 9 measured ones. That missed our marks, but beat predicting no change between like cases. On Al₂O₃ on Al₀.₂₅Ga₀.₇₅N(0001): The disorder of so small a cell leaves a built-in field of about 0.6 V/nm in the film, in HSE06, which shifts its levels with depth. The Al₂O₃ has partly ordered, following the crystal, with its O in five planes, so it is no true glass, though its band edges are taken as the glass's."], "members": [{"member": "1.2 Å into the amorphous Al₂O₃ from interface 2, the N face, (000-1), of Al₀.₂₅Ga₀.₇₅N under Al₂O₃ (at Al251, which was bonded to four O and one N)", "HSE06": 2.36, "HISS": 1.97, "r²SCAN": 2.94}, {"member": "0.9 Å into the amorphous Al₂O₃ from interface 2, the N face, (000-1), of Al₀.₂₅Ga₀.₇₅N under Al₂O₃ (at Al179, which was bonded to three O and one N)", "HSE06": 2.95, "HISS": 2.77, "r²SCAN": 3.51}], "agreement": {"margin": 0.05, "all methods": {"on_each_member's_sign": {"agree": 2, "disagree": 0}, "on_each_pair's_order": {"agree": 1, "disagree": 0}}, "HISS against HSE06": {"on_each_member's_sign": {"agree": 2, "disagree": 0}, "on_each_pair's_order": {"agree": 1, "disagree": 0}, "mean_difference": -0.285, "mean_absolute_difference_as_percent_of_the_mean_size": 10.7, "mean_absolute_difference_in_changes_between_members_as_percent_of_their_mean_size": 35.6}, "r²SCAN against HSE06": {"on_each_member's_sign": {"agree": 2, "disagree": 0}, "on_each_pair's_order": {"agree": 1, "disagree": 0}, "mean_difference": 0.57, "mean_absolute_difference_as_percent_of_the_mean_size": 21.5, "mean_absolute_difference_in_changes_between_members_as_percent_of_their_mean_size": 3.4}}}]}